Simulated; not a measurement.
{"formula": "La2Hf2O7", "space_group": "Fd-3m", "property": "point defect", "of": {"defect": "Nb on Hf's site"}, "method": {"name": "DD-RSH-CAM supercell at one k-point, with the atoms held where r²SCAN left them after a search in PBEsol, and corrected for its size, with a higher spin's energy counted from its closed shell's by a second code", "program": "VASP 6.6.1, with our DFT code for the band gap and the permittivities, our DFT code for the energy of a higher spin against its closed shell, and pydefect 0.10.1 for the correction", "known_error": "Seventeen donors' levels were 0.19 eV from measured ones on average, but the six deeper than 0.1 eV were 0.4 off and the worst 1.7. None of those checks against measurement had a state whose energy was counted from its closed shell's by a second code, as one is here."}, "notes": ["The remaining notes are on the crystal's structure and ground state.", "The gap in r²SCAN is typically 20 to 30% too narrow, by our tests."], "caution": "Some of these results are doubtful; see the notes after them.", "structure": {"origin_choice": 2, "cell": {"a": 10.773}, "sites": [["La", "16c", 0, 0, 0], ["Hf", "16d", 0.5, 0.5, 0.5], ["O", "8a", 0.125, 0.125, 0.125], ["O", "48f", 0.42, 0.125, 0.125]], "relaxed_in": "r²SCAN", "starting_structure": "a calculated one from the Materials Project"}, "values": {"host_band_gap_eV": 7.2, "stable_charges": null, "transition_levels": [{"charges": "+1/0", "above_valence_band_eV": 4.72, "below_conduction_band_eV": 2.48}, {"charges": "0/-2", "above_valence_band_eV": null, "below_conduction_band_eV": null}, {"charges": "-2/-3", "above_valence_band_eV": 5.92, "below_conduction_band_eV": 1.28}]}, "ground_state": {"method": "r²SCAN", "program": "our DFT code", "energy_above_hull_meV_per_atom": 0, "magnetic_order": "none"}, "notes_on_the_results": {"notes": ["Charges from +1 to −3 were calculated, in a supercell of 88 atoms whose images lie 10.8 Å apart. There, at one mean-value k-point, away from Γ, VASP relaxed 15 defect structures with PBEsol, and then, with r²SCAN, the best at each charge that the defect held. A relaxation stops, often at its first step in the second functional, once it is predicted to gain under 4 meV more in the first or 8 meV in the second, and that gain is counted. One that runs out of steps may have up to 50 meV left. The size correction (after Kumagai and Oba) uses a static permittivity of 27.", "VASP then ran DD-RSH-CAM on five of the defect's structures and on the perfect cell, with the atoms held. Those are the states that were stable in r²SCAN or might become so, and the hybrid hasn't tested any other charge. The valence-band top is the perfect cell's highest level, moved by r²SCAN's step from its k-point to the true top, and the gap of 7.2 eV is DD-RSH-CAM's by our DFT code. These values leave out spin–orbit coupling, which narrows the ground state's gap by 0.06 eV. DD-RSH-CAM's share of exact exchange falls from 100% at short range to 23% at long range, which is the inverse of the crystal's electronic permittivity, and is half way between at 0.3 Å. Where a band edge is made of d levels whose shell isn't full, DD-RSH-CAM's gap can be far too wide: by 1 to 3 eV in the monoxides from MnO to NiO (Liu et al., 2020, J. Phys.: Condens. Matter 32, 015502). In our tests it is 0.7 eV too wide in TiO₂, whose shell is empty, and in LiCoO₂, whose cobalt has no moment, it is 6.5 eV where HSE06 gives 4.2.", "At a charge of −1 it was run only without spin, between two states that have spin. So a lower state there may have been missed, and the level that skips it isn't settled.", "As the Fermi level rises through the gap, the defect's charge seems to go from +1 to 0, then −2, then −3. (+1/0) lies 4.72 eV above the valence-band top and 2.48 eV below the conduction-band bottom. (0/−2) isn't settled, and came out 5.90 eV above the valence-band top and 1.30 eV below the conduction-band bottom. It takes more than one electron at once (negative U), and there the charge −1 lies 0.31 eV higher. (−2/−3) lies 5.92 eV above the valence-band top and 1.28 eV below the conduction-band bottom.", "At a charge of +1, it has 6 O at 2.02 Å, where Hf had 6 O at 2.09 Å. At a charge of 0, with one unpaired electron and 93% of the atoms' spin on one Nb, it has 6 O at 2.10 Å, where Hf had 6 O at 2.09 Å. At a charge of −2, with one unpaired electron and 87% of the atoms' spin on one Nb, it has 6 O at 2.13 to 2.27 Å, where Hf had 6 O at 2.09 Å, and lies 0.3 Å off the site. At a charge of −3, with two unpaired electrons and 79% of the atoms' spin on one Nb, it has 6 O at 2.20 to 2.30 Å, where Hf had 6 O at 2.09 Å, and lies 0.3 Å off the site.", "Where a closed shell's last filled and first empty orbitals lay close in energy and were at least partly localised, our DFT code relaxed it in r²SCAN both without spin and as a triplet. For the charge of −3, where they lay 0.88 eV apart, the triplet was then relaxed in VASP too, and there it lies 0.12 eV lower than the closed shell, and so takes its place. So the spin at −3 is unsure in r²SCAN. Our DFT code then ran DD-RSH-CAM on both spins, each held at its own structure in r²SCAN. The higher spin's energy is VASP's for the closed shell plus our DFT code's difference, and its atoms' spins are our DFT code's, by Hirshfeld's partition. In DD-RSH-CAM the triplet at −3 is 0.41 eV lower than the closed shell, and takes its place. No state with opposed spins and no net moment was sought.", "Where Nb has a partly filled d or f shell, its levels are less sure, since its structures and spins are r²SCAN's, and a hybrid too can misplace such a shell. Much of the conduction-band bottom lies on La, whose 4f levels r²SCAN misplaces, so the defect's levels are less sure than usual.", "Each charge's spin was chosen in PBEsol, unless a triplet was run as above, and at a k-point that splits degenerate levels, so a higher one may be the true one. Only the nearest neighbours are listed, so longer bonds may be left out.", "The remaining notes are on the crystal's structure and ground state.", "Learned potentials relaxed some other structures of this formula and put them higher, and DFT didn't calculate them, so one may still be lower."]}, "run_times": {"this_property": ["Our DFT code, r²SCAN DFPT permittivity and Born charges with their ground state (22 atoms, 3×3×3 k-mesh, further k-points of its own for the field's response): 11 s on 16 vCPUs (AMD EPYC).", "Our DFT code, RPA@r²SCAN dielectric matrix at one q-point with its ground state (22 atoms, 1 k-point, 1,304 empty bands, 150 eV screening cutoff): 25 s on 16 vCPUs (AMD EPYC).", "Our DFT code, DD-RSH-CAM single point (22 atoms, 16 k-points): 41 s on 16 vCPUs (AMD EPYC).", "Our DFT code, DD-RSH-CAM's screened stand-in single point with band energies (22 atoms, 16 k-points, bands at 1 k-point): 65 s on 16 vCPUs (AMD EPYC).", "Our DFT code, HSE06 single point with band energies (22 atoms, 16 k-points, bands at 1 k-point): 55 s on 16 vCPUs (AMD EPYC).", "Our DFT code, r²SCAN single point with band energies (22 atoms, 4×4×4 k-mesh, bands at 4 k-points): 9 s on 4 vCPUs (AMD EPYC).", "Our DFT code, r²SCAN DFPT Γ-point phonons, permittivity and Born charges with their ground state (22 atoms, 3×3×3 k-mesh, further k-points of its own for the field's response): 45 s on 16 vCPUs (AMD EPYC).", "pydefect, finite-size charge corrections, 23 runs: 2 to 4 s each on 4 vCPUs, summing to 59 s.", "Our DFT code, r²SCAN relaxation of a supercell's atoms, to compare its spins, 2 runs (88 atoms, 1 k-point): 2.4 min (3 steps) and 15 min (spin-polarised, 8 steps) on 4 vCPUs (Intel Xeon).", "Our DFT code, DD-RSH-CAM single point of a supercell, to compare its spins, 2 runs (88 atoms, 1 k-point): 11 min and 19 min (spin-polarised) on 4 vCPUs (Intel Xeon).", "Its runs, timed or not, include those on the perfect crystal, and the semilocal search for the defect's structures."]}}